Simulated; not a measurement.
{"formula": "BaBiO2I", "space_group": "Cmcm", "property": "Seebeck coefficient against doping and temperature", "of": {"carriers": "electrons"}, "method": {"name": "Boltzmann equation at a constant relaxation time, on HSE06's bands with spin–orbit coupling, as our own script fitted them to its levels and r²SCAN's", "program": "The DFT code and BoltzTraP2 26.3.1", "known_error": "In our only tests with gaps over 1 eV in r²SCAN, on three oxides and TiCoSb, whose gaps reach 2.2 eV, it fell short of all 14 measured coefficients, typically by a third."}, "notes": ["BoltzTraP2 interpolated the bands from 272 k-points that symmetry leaves distinct, and misses further points near the edges by about 1 meV.", "Each mass is that of one parabolic band with as many electrons and the same conductivity or Seebeck coefficient.", "The values without an axis are for grains of all orientations side by side.", "While one sign of carrier conducts, the coefficient depends on how the relaxation time changes with energy, and not on its length. The second set of values has scattering in proportion to the density of states, which in doped crystals missed measurements by more, nearly always falling short, and sometimes had the wrong sign.", "The highest power factor is sought among the dopings of 10¹⁷ to 10²¹ per cm³ that give the coefficient the carriers' own sign, and leave the Fermi level within 0.5 eV of the gap.", "Doping only moves the Fermi level in the static crystal's bands, which is crude at 10²¹ per cm³. Phonon drag and polarons are left out, and whether the crystal can be so doped or so heated isn't calculated.", "The remaining notes are on the crystal's structure and ground state.", "With spin–orbit coupling a gap in r²SCAN is usually too narrow, so it needn't be nearer the real one than the gap without."], "caution": "Some of these results are doubtful; see the notes after them.", "values": {"net_doping_per_cm3": [1e+18, 1e+19, 1e+20, 1e+21], "seebeck_coefficient_microvolt_per_K": {"300 K": [-592, -394, -201, -53], "600 K": [-667, -469, -273, -93], "900 K": [-708, -510, -312, -123]}, "seebeck_coefficient_with_scattering_by_density_of_states_microvolt_per_K": {"300 K": [-553, -356, -169, -36], "600 K": [-633, -435, -240, -81], "900 K": [-682, -484, -288, -113]}, "seebeck_coefficient_by_axis_microvolt_per_K": {"a": {"300 K": [-607, -409, -214, -27], "600 K": [-659, -460, -261, -54], "900 K": [-686, -488, -289, -91]}, "b": {"300 K": [-576, -379, -186, -26], "600 K": [-640, -442, -244, -56], "900 K": [-675, -476, -278, -87]}, "c": {"300 K": [-594, -396, -203, -61], "600 K": [-675, -477, -281, -103], "900 K": [-717, -519, -322, -131]}}, "conductivity_over_relaxation_time_1e18_per_ohm_m_s": {"300 K": [0.024, 0.24, 2.4, 20], "600 K": [0.022, 0.22, 2.2, 19], "900 K": [0.02, 0.2, 2.0, 18]}, "conductivity_over_relaxation_time_by_axis_1e18_per_ohm_m_s": {"a": {"300 K": [0.0064, 0.064, 0.66, 5.6], "600 K": [0.0061, 0.061, 0.6, 4.5], "900 K": [0.0052, 0.051, 0.5, 3.8]}, "b": {"300 K": [0.015, 0.15, 1.4, 8.5], "600 K": [0.012, 0.11, 1.1, 7.2], "900 K": [0.0091, 0.091, 0.88, 6.2]}, "c": {"300 K": [0.051, 0.51, 5.1, 47], "600 K": [0.049, 0.49, 4.8, 45], "900 K": [0.047, 0.47, 4.6, 44]}}, "fermi_level_above_the_conduction_band_bottom_eV": {"300 K": [-0.12, -0.06, 0.01, 0.16], "600 K": [-0.28, -0.16, -0.04, 0.15], "900 K": [-0.47, -0.29, -0.11, 0.13]}, "conductivity_mass_in_electron_masses": {"300 K": [1.2, 1.2, 1.2, 1.4], "600 K": [1.3, 1.3, 1.3, 1.5], "900 K": [1.4, 1.4, 1.4, 1.6]}, "seebeck_mass_in_electron_masses": {"300 K": [2.1, 2.1, 2.1, 1.8], "600 K": [1.9, 1.9, 1.9, 1.7], "900 K": [1.8, 1.8, 1.7, 1.6]}, "highest_power_factor_over_relaxation_time_1e10_W_per_m_K2_s": {"300 K": 10, "600 K": 21, "900 K": 30}, "doping_at_that_power_factor_per_cm3": {"300 K": 2e+20, "600 K": 4e+20, "900 K": 5e+20}, "seebeck_coefficient_at_that_power_factor_microvolt_per_K": {"300 K": -156, "600 K": -166, "900 K": -174}, "gap_of_these_bands_eV": 3.71}, "structure": {"cell": {"a": 6.11, "b": 14.274, "c": 5.864}, "sites": [["Ba", "4c", 0, 0.1009, 0.25], ["Bi", "4c", 0, 0.432, 0.25], ["O", "8e", 0.2785, 0, 0], ["I", "4c", 0, 0.7527, 0.25]], "relaxed_in": "r²SCAN", "starting_structure": "a measured one from the Crystallography Open Database"}, "ground_state": {"method": "r²SCAN", "program": "dft", "energy_above_hull_meV_per_atom": 0, "magnetic_order": "none"}, "notes_on_the_results": {"notes": ["The bands are r²SCAN's, corrected by a fit to HSE06's own levels at 38 k-points. Near the edges the fit misses a point that is left out of it by about 6 meV, on average.", "The bands have a gap of 3.71 eV, against a gap of 3.13 eV in r²SCAN with spin–orbit coupling.", "Within 0.3 eV of their bottom, the conduction bands have minima at Γ (one valley). Near the valence band's top the fit misses one of HSE06's own levels by 26 meV.", "The remaining notes are on the crystal's structure and ground state.", "Without spin–orbit coupling, a wide gap in r²SCAN of an oxide of Bi is typically within about 10% of the measured edge of absorption."]}, "run_times": {"this_property": ["r²SCAN+SOC single point with band energies, 7 runs (10 atoms, 36 k-points): from 9 s (bands at 10 k-points) to 33 s (bands at 102 k-points) on 16 vCPUs (AMD EPYC), summing to 2.3 min.", "Gaussian-process model of a hybrid's correction to the bands, 3 runs: 2 s each on 4 vCPUs (AMD EPYC), summing to 6 s.", "HSE06+SOC single point with band energies, 2 runs (10 atoms, 3×3×3 k-mesh, light settings): 84 s (bands at 12 k-points) and 1.7 min (bands at 18 k-points) on 16 vCPUs (AMD EPYC).", "BoltzTraP2, band interpolation and Boltzmann transport (10 atoms, 9 bands, 272 irreducible k-points): 6 s on 4 vCPUs (AMD EPYC).", "BoltzTraP2, band interpolation and search for valleys (10 atoms, 9 bands, 272 irreducible k-points): 3 s on 4 vCPUs (AMD EPYC).", "Together these used 87 vCPU-minutes."]}}